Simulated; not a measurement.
{"formula": "CaCr2O7", "space_group": "P2_1", "property": "electronic permittivity and Born charges", "method": {"name": "HSE06 perturbation theory, with the ions held, on the structure from r²SCAN", "program": "dft", "known_error": "In our tests of HSE06 on 19 crystals without moments, the electronic permittivity was typically 2% from the measured one, and at worst 35% too low."}, "notes": ["The indices and the reflectance, at normal incidence, hold well below the gap and above the vibrations, and the polarisability is by Clausius and Mossotti's relation. A single permittivity is a mean over directions, and the single index and the reflectance follow from the mean electronic permittivity. The principal indices are listed lowest first, and the birefringence is their spread.", "Tensors have x along a and y in the plane of a and b, and a Born tensor is that of the atom at its site's listed position, with a row for each direction of the field. An element's sites are numbered in the structure's order.", "The structure's stability wasn't tested in HSE06.", "The remaining notes are on the crystal's structure and ground state.", "In a chromate or an alkali metal's vanadate, the gap in r²SCAN can be too wide, as four were by 15 to 23% in our tests."], "structure": {"cell": {"a": 6.745, "b": 7.249, "c": 7.215, "beta": 104.95}, "sites": [["Ca", "2a", 0.1295, 0, 0.0324], ["Cr", "2a", 0.2485, 0.9132, 0.571], ["Cr", "2a", 0.3527, 0.4981, 0.0871], ["O", "2a", 0.1093, 0.9855, 0.7079], ["O", "2a", 0.1745, -0.0011, 0.357], ["O", "2a", 0.198, 0.3215, 0.0368], ["O", "2a", 0.2018, 0.6773, 0.0515], ["O", "2a", 0.2496, 0.6967, 0.5658], ["O", "2a", 0.494, 0.4908, 0.32], ["O", "2a", 0.4921, 0.0022, 0.0467]], "relaxed_in": "r²SCAN", "starting_structure": "a calculated one from the Alexandria database"}, "values": {"electronic_permittivity": 2.8, "refractive_index": 1.67, "principal_refractive_indices": [1.624, 1.638, 1.756], "birefringence": 0.132, "reflectance_below_the_gap": 0.064, "electronic_polarisability_Å3_per_formula_unit": 15.3, "electronic_permittivity_tensor": [[2.83, 0, 0.19], [0, 2.64, 0], [0.19, 0, 2.93]], "born_charges_e": [{"site": "Ca", "mean": 3.0, "tensor": [[3.21, -0.01, -0.19], [0, 2.65, -0.01], [-0.18, 0.04, 3.16]]}, {"site": "Cr1", "mean": 3.17, "tensor": [[3.13, 0.24, 0.22], [-0.03, 2.63, 0.05], [0.82, 0.28, 3.76]]}, {"site": "Cr2", "mean": 3.42, "tensor": [[3.61, 0.05, 1.12], [0.05, 3.08, -0.23], [0.46, 0, 3.56]]}, {"site": "O1", "mean": -1.29, "tensor": [[-1.59, 0.38, 0.92], [0.42, -0.61, -0.43], [0.77, -0.47, -1.67]]}, {"site": "O2", "mean": -1.54, "tensor": [[-0.63, -0.05, 0.05], [0, -0.71, 0.66], [-0.07, 0.81, -3.27]]}, {"site": "O3", "mean": -1.59, "tensor": [[-1.81, -1.05, -0.41], [-1.15, -2.24, -0.35], [-0.47, -0.49, -0.71]]}, {"site": "O4", "mean": -1.55, "tensor": [[-1.74, 1.03, -0.33], [1.13, -2.23, 0.31], [-0.4, 0.41, -0.69]]}, {"site": "O5", "mean": -0.8, "tensor": [[-0.4, -0.08, -0.08], [0.04, -1.72, -0.02], [-0.12, -0.18, -0.27]]}, {"site": "O6", "mean": -1.74, "tensor": [[-1.95, 0.46, -1.99], [0.43, -0.4, 0.4], [-1.79, 0.5, -2.87]]}, {"site": "O7", "mean": -1.09, "tensor": [[-1.83, 0.02, 0.69], [0.09, -0.44, -0.13], [0.99, -0.03, -0.99]]}]}, "ground_state": {"method": "r²SCAN", "program": "dft", "energy_above_hull_meV_per_atom": 41, "magnetic_order": "none"}, "run_times": {"this_property": ["HSE06 single point (20 atoms, 18 k-points): 27 s on 16 vCPUs (Intel Xeon).", "HSE06 DFPT permittivity and Born charges with their ground state (20 atoms, 18 k-points, further k-points of its own for the field's response): 41 s on 32 vCPUs (AMD EPYC).", "Together these used 29 vCPU-minutes."]}}